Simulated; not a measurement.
{"formula": "Cu2GeSe3", "space_group": "Imm2", "property": "plasma frequency and Fermi velocity", "method": {"name": "r²SCAN", "program": "The DFT code and BoltzTraP2 26.3.1", "known_error": "In our tests on 28 metals, its plasma frequencies missed the measured ones by 13% in the median and were mostly too high, most of all in the magnets Fe and FeSn, at 1.7 and 2.6 times the measured."}, "notes": ["BoltzTraP2 interpolated the bands from 1734 irreducible k-points. The sums over the Fermi surface are at 300 K, without spin–orbit coupling. The plasma frequency is Drude's, unscreened. All electrons are taken to have one mean free path λ, which isn't calculated. Correlations that make electrons heavier are left out.", "The remaining notes are on the crystal's structure and ground state.", "r²SCAN puts Cu's and Ag's filled d levels too high, so such a compound's gap is typically 0.6 to 1.1 eV too narrow, and can close."], "caution": "Some of these results are doubtful; see the notes after them.", "structure": {"cell": {"a": 3.986, "b": 11.728, "c": 5.537}, "sites": [["Cu", "4d", 0, 0.3327, 0], ["Ge", "2a", 0, 0, 0.0292], ["Se", "2b", 0, 0.5, 0.2548], ["Se", "4d", 0, 0.1698, 0.2629]], "relaxed_in": "r²SCAN", "starting_structure": "a calculated one from the Materials Project"}, "values": {"plasma_frequency_eV": 1.2, "rms_fermi_velocity_1e5_m_per_s": 3.17, "resistivity_times_mean_free_path_1e-16_ohm_m2": 118, "lowest_plasma_frequency_eV": 0.83, "highest_plasma_frequency_eV": 1.65, "resistivity_times_mean_free_path_along_best_axis_1e-16_ohm_m2": 65.7, "resistivity_times_mean_free_path_along_worst_axis_1e-16_ohm_m2": 277}, "ground_state": {"method": "r²SCAN", "program": "dft", "energy_above_hull_meV_per_atom": 12, "magnetic_order": "none"}, "notes_on_the_results": {"notes": ["The plasma frequency is 1.65 eV along a, 0.94 along c and 0.83 along b, with a root mean square of 1.20.", "The resistivity times λ is 65.7 × 10⁻¹⁶ Ω m² along a, 152 along c and 277 along b, with a harmonic mean of 118.", "In this method it has few carriers, whose number rests on a slight overlap of the bands, so these figures are only rough."]}, "run_times": {"this_property": ["r²SCAN single point with band energies (6 atoms, 360 k-points, bands at 103 k-points): 38 s on 4 vCPUs (Intel Xeon).", "r²SCAN single point with band energies, 6 runs (6 atoms, 360 k-points): from 16 s (bands at 320 k-points) to 69 s (bands at 1,734 k-points) on 16 vCPUs, summing to 3.0 min.", "BoltzTraP2, band interpolation and Boltzmann transport, 4 runs (6 atoms, 3 bands): from 2 s (103 irreducible k-points) to 17 s (1,734 irreducible k-points) on 4 vCPUs (AMD EPYC), summing to 26 s.", "Together these used 52 vCPU-minutes."]}}